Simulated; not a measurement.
{"material": "amorphous SiO₂/largely crystalline HfO₂ with an oxide layer of 50% Hg and 50% La", "family": "dipole layers between amorphous silica and largely crystalline hafnia", "design": {"dopant": "La", "codopant": "Hg", "share": 50}, "added_cations_1e14_per_cm2": {"Hg": 3.63, "La": 3.63}, "method": "Learned potentials made this structure. NEP89 quenched the two films, and PET-MAD relaxed them, and then, with every mass set to 25 u, melted the middle of the stack at 5000 K, held it at 3200 K for 4.5 ps, cooled it to 1400 K in 9 ps and then to 100 K, and relaxed it. r²SCAN at 500 eV (PAW, Γ point, dipole correction) then relaxed it for up to 12 steps, towards 0.12 eV/Å. Atoms tagged 0 stayed where the potentials put them, and those tagged 2 moved as one body. The undoped stacks' and crystalline oxides' values were calculated beforehand in the DFT code, with the same PAW files. A threshold shift is the vacuum step of a blank, which is the same stack with a layer of HfO₂, less this stack's.", "check_against_measurements": "This method missed its check: for six elements, differences between mean shifts were 0.32 V off, where 0.25 was allowed and predicting no change gives 0.44. That supports a large change's direction, and not its size. The other quantities are unchecked. No measured shift was compared for Hg.", "limits": "There is no silicon channel, gate metal or fixed charge, and the layer was put at the interface by hand. The potentials have no explicit long-range electrostatics. PET-MAD's energies favour large dipoles more than r²SCAN's do, so it probably exaggerates differences between layers. The slab's free faces can set its gap. The melt's height is fixed by an assumed volume for each oxide, which the added thickness mostly repeats.", "note": "This is one small glass. Its step scatters from glass to glass by 0.6 to 1.2 V, depending on the layer, so only the mean of many is a prediction. A state's shares are as the DFT code divides it among the atoms, and another division would give other shares.", "zero_of_the_shifts": "The blank only adds HfO₂ to HfO₂, which should shift nothing, yet its vacuum step lies 0.26 ± 0.05 V from that of the stack with no layer, for an unknown cause. So the zero of these shifts is unsure by about that much, and those from the blank were mostly more negative than the measured ones.", "left_out_of_the_mean_because": "the gap was under 0.2 eV", "r2SCAN": {"vacuum_step_hafnia_less_silica_eV": -1.184, "slab_gap_eV": 0.035, "highest_filled_state_shares": {"O": 0.95, "Si": 0.04, "Hf": 0.0, "Hg": 0.0, "La": 0.0}, "lowest_empty_state_shares": {"O": 0.5, "Si": 0.01, "Hf": 0.01, "Hg": 0.48, "La": 0.01}, "threshold_shift_V": -0.819, "largest_force_left_eV_per_angstrom": 0.622, "dopants": {"Hg": {"effective_coordination_number": 2.66, "oxygen_bond_angstrom": 2.169, "share_of_its_oxygens_on_Si": 0.4, "share_of_its_oxygens_on_Hf": 0.5}, "La": {"effective_coordination_number": 6.72, "oxygen_bond_angstrom": 2.503, "share_of_its_oxygens_on_Si": 0.29, "share_of_its_oxygens_on_Hf": 0.71}}, "Si_O_Si_bridges": 41, "oxygens_on_one_Si": 14, "O_O_bonds": 0}, "structure_from_the_learned_potentials": {"cell_angstrom": [10.5, 10.5, 30.0], "elements": "O O Si O Si Si Si O O O O Si O O O O O O O Si O Si O Si O Si Si O O Si O Si O O O O O Si O O Si O Si Si O O Si O O O O Si Si O O O Si O Si O O O O O O O O Si O Si Si O Hf O O Hf O Hf O O Hf O Hf O O O O O Hf Hf O O Hf O O O O Hf O O Hf O O O O O O O Hf Hf O O O O Hf O Hf O Hf Hf O O Hf Hf Hf O O Hf O O Hf O Hf O O O O Hf O Hf O O O O O O Hg O La Hg La O O O O O La O La Hg Hg O", "tags": "011100011011011010010101011011011011110001000101111110110001100010011101221111111222212112211211212112111122122121222221122211212222211122112121111111111111111111", "positions_angstrom": [[1.367, 3.552, 9.242], [1.507, 5.073, 11.486], [7.031, 4.684, 9.674], [4.664, 3.931, 11.726], [2.68, 0.043, 7.446], [1.785, 3.06, 7.745], [7.221, 2.867, 6.13], [4.752, 9.247, 13.204], [8.85, 9.05, 11.12], [1.906, 1.447, 7.678], [6.501, 10.293, 11.617], [3.969, 8.022, 12.448], [5.672, 4.278, 8.833], [0.584, 8.953, 14.301], [4.744, 6.625, 12.353], [3.459, 10.0, 8.792], [3.716, 3.397, 14.06], [0.466, 3.497, 6.82], [2.461, 7.602, 8.772], [3.846, 7.039, 16.533], [6.526, 1.433, 5.729], [1.022, 7.6, 13.419], [8.234, 2.994, 7.482], [7.797, 10.201, 10.659], [9.153, 5.465, 6.752], [5.517, 5.242, 12.13], [8.056, 0.504, 14.945], [6.089, 9.77, 6.963], [8.631, 1.055, 10.67], [5.608, 0.119, 12.924], [8.081, 5.749, 9.071], [10.478, 9.09, 11.098], [10.299, 2.95, 11.205], [5.876, 3.805, 6.343], [1.092, 1.064, 14.484], [0.344, 7.732, 11.945], [6.582, 5.516, 10.988], [1.272, 3.619, 10.91], [10.291, 7.312, 8.066], [7.688, 7.738, 7.541], [4.943, 3.433, 7.654], [9.182, 0.149, 13.815], [8.811, 6.591, 7.873], [9.366, 3.856, 6.6], [3.839, 0.305, 6.299], [3.719, 8.498, 10.924], [5.399, 0.698, 6.695], [2.411, 2.615, 11.677], [9.221, 4.743, 15.923], [6.208, 4.916, 13.593], [2.599, 7.758, 13.232], [0.046, 4.938, 14.901], [8.735, 2.583, 11.207], [5.242, 8.067, 8.753], [7.849, 3.402, 10.136], [1.168, 4.036, 15.616], [3.756, 8.474, 9.324], [8.5, 3.417, 5.211], [6.584, 8.789, 8.13], [4.579, 1.363, 12.665], [0.548, 6.465, 14.483], [1.533, 9.385, 7.15], [3.312, 3.668, 7.443], [7.314, 9.8, 9.179], [6.594, 0.402, 14.194], [0.505, 9.265, 9.543], [5.182, 1.82, 7.886], [0.277, 10.448, 13.643], [7.966, 2.743, 12.629], [3.78, 2.808, 12.52], [1.046, 8.33, 8.329], [0.569, 10.302, 12.043], [8.358, 9.602, 23.255], [4.86, 0.537, 24.782], [8.684, 7.301, 17.076], [1.3, 0.225, 19.292], [1.301, 9.412, 21.128], [1.49, 5.392, 19.599], [8.484, 6.875, 20.55], [4.844, 8.938, 21.007], [10.056, 2.832, 20.611], [10.106, 5.47, 22.974], [1.354, 4.35, 23.259], [3.108, 0.214, 22.97], [3.106, 5.461, 22.964], [0.136, 6.758, 18.867], [10.108, 0.219, 22.962], [8.398, 2.09, 15.344], [8.005, 3.835, 14.286], [6.608, 6.937, 24.356], [1.356, 0.536, 24.783], [9.966, 1.472, 18.974], [6.774, 8.027, 20.628], [1.353, 2.978, 24.733], [3.015, 4.002, 19.138], [6.464, 3.994, 15.827], [4.853, 2.979, 24.737], [4.747, 4.712, 15.147], [3.106, 2.935, 22.777], [4.802, 8.271, 17.045], [6.632, 2.727, 20.594], [8.355, 5.789, 24.789], [2.935, 1.354, 18.974], [1.294, 4.14, 21.166], [1.317, 6.823, 21.081], [1.012, 0.244, 17.23], [10.106, 8.192, 22.776], [6.607, 8.191, 22.772], [4.804, 5.124, 19.202], [10.108, 6.94, 24.361], [4.857, 5.788, 24.778], [3.32, 6.498, 19.597], [10.108, 2.943, 22.775], [8.334, 1.535, 20.936], [3.108, 6.934, 24.352], [3.107, 8.187, 22.768], [10.109, 1.686, 24.357], [6.609, 0.218, 22.965], [6.608, 1.684, 24.36], [3.131, 2.586, 20.592], [8.421, 9.372, 21.156], [8.358, 0.536, 24.783], [1.357, 9.601, 23.254], [3.108, 1.684, 24.361], [10.164, 7.948, 20.613], [6.128, 6.596, 19.424], [8.357, 8.231, 24.729], [2.945, 8.128, 20.675], [4.856, 8.229, 24.726], [8.359, 2.978, 24.731], [4.857, 4.346, 23.258], [6.608, 5.466, 22.967], [8.358, 4.353, 23.261], [4.92, 1.607, 20.674], [4.296, 6.621, 15.005], [6.463, 3.949, 18.93], [1.359, 8.23, 24.727], [4.858, 9.6, 23.254], [4.884, 4.179, 21.08], [8.416, 0.136, 19.484], [1.359, 5.788, 24.784], [1.28, 1.63, 20.843], [6.602, 2.939, 22.78], [9.77, 4.404, 13.582], [8.222, 10.192, 16.313], [6.893, 1.37, 18.852], [7.767, 7.585, 13.793], [2.307, 7.342, 16.759], [4.767, 10.392, 18.639], [6.838, 8.042, 16.726], [0.057, 2.331, 16.712], [4.623, 0.89, 16.522], [10.419, 4.061, 18.95], [8.371, 4.054, 21.053], [4.358, 5.505, 17.142], [6.926, 9.261, 19.082], [0.254, 8.396, 16.896], [10.066, 9.362, 19.114], [8.464, 5.526, 18.565], [2.933, 0.927, 15.459], [6.371, 2.297, 17.034], [2.703, 9.219, 19.036]]}, "structure_after_r2SCAN": {"cell_angstrom": [10.5, 10.5, 30.0], "elements": "O O Si O Si Si Si O O O O Si O O O O O O O Si O Si O Si O Si Si O O Si O Si O O O O O Si O O Si O Si Si O O Si O O O O Si Si O O O Si O Si O O O O O O O O Si O Si Si O Hf O O Hf O Hf O O Hf O Hf O O O O O Hf Hf O O Hf O O O O Hf O O Hf O O O O O O O Hf Hf O O O O Hf O Hf O Hf Hf O O Hf Hf Hf O O Hf O O Hf O Hf O O O O Hf O Hf O O O O O O Hg O La Hg La O O O O O La O La Hg Hg O", "tags": "011100011011011010010101011011011011110001000101111110110001100010011101221111111222212112211211212112111122122121222221122211212222211122112121111111111111111111", "positions_angstrom": [[1.367, 3.552, 9.242], [1.455, 4.952, 11.6], [7.043, 4.666, 9.648], [4.675, 3.751, 11.602], [2.68, 0.043, 7.446], [1.785, 3.06, 7.745], [7.221, 2.867, 6.13], [4.791, 9.049, 13.196], [8.75, 8.932, 11.086], [1.906, 1.447, 7.678], [6.476, 10.236, 11.632], [3.926, 7.909, 12.401], [5.672, 4.278, 8.833], [0.481, 8.888, 14.165], [4.538, 6.438, 12.197], [3.459, 10.0, 8.792], [3.682, 3.258, 13.922], [0.466, 3.497, 6.82], [2.461, 7.602, 8.772], [3.413, 6.876, 16.251], [6.526, 1.433, 5.729], [0.961, 7.565, 13.271], [8.234, 2.994, 7.482], [7.751, 10.15, 10.665], [9.153, 5.465, 6.752], [5.419, 5.126, 11.995], [7.803, 0.405, 15.033], [6.089, 9.77, 6.963], [8.612, 0.987, 10.642], [5.514, -0.009, 12.891], [8.081, 5.749, 9.071], [10.372, 9.043, 11.024], [10.256, 2.896, 11.203], [5.876, 3.805, 6.343], [0.744, 1.092, 14.277], [0.301, 7.672, 11.802], [6.554, 5.49, 10.958], [1.232, 3.548, 10.901], [10.291, 7.312, 8.066], [7.688, 7.738, 7.541], [4.943, 3.433, 7.654], [8.918, -0.142, 13.967], [8.811, 6.591, 7.873], [9.366, 3.856, 6.6], [3.839, 0.305, 6.299], [3.728, 8.507, 10.919], [5.399, 0.698, 6.695], [2.368, 2.489, 11.561], [9.114, 4.556, 15.654], [6.118, 4.865, 13.478], [2.525, 7.754, 13.153], [-0.17, 4.874, 14.507], [8.701, 2.508, 11.184], [5.242, 8.067, 8.753], [7.827, 3.377, 10.15], [0.947, 3.851, 14.978], [3.756, 8.474, 9.324], [8.5, 3.417, 5.211], [6.584, 8.789, 8.13], [4.449, 1.178, 12.56], [0.351, 6.424, 14.252], [1.533, 9.385, 7.15], [3.312, 3.668, 7.443], [7.314, 9.8, 9.179], [6.383, 0.387, 14.21], [0.505, 9.265, 9.543], [5.182, 1.82, 7.886], [-0.01, 10.354, 13.588], [7.933, 2.555, 12.622], [3.736, 2.657, 12.39], [1.046, 8.33, 8.329], [0.302, 10.275, 12.002], [7.66, 9.4, 22.841], [4.162, 0.336, 24.368], [8.081, 7.173, 16.036], [0.6, 0.025, 18.976], [0.606, 9.213, 20.725], [0.795, 5.216, 19.206], [7.802, 6.661, 20.101], [4.149, 8.731, 20.561], [9.363, 2.589, 20.231], [9.407, 5.268, 22.559], [0.655, 4.149, 22.845], [2.41, 0.012, 22.556], [2.408, 5.26, 22.55], [-0.588, 6.544, 18.404], [9.41, 0.018, 22.548], [8.223, 1.972, 15.336], [7.772, 3.667, 14.242], [5.909, 6.736, 23.941], [0.657, 0.334, 24.369], [9.364, 1.271, 18.583], [6.099, 7.833, 20.233], [0.655, 2.777, 24.319], [2.288, 3.821, 18.673], [6.294, 3.99, 15.792], [4.154, 2.778, 24.323], [4.591, 4.669, 14.966], [2.407, 2.734, 22.363], [4.236, 8.142, 16.865], [5.957, 2.457, 20.192], [7.656, 5.588, 24.375], [2.196, 1.207, 18.558], [0.634, 3.94, 20.745], [0.599, 6.634, 20.653], [0.437, 0.035, 16.858], [9.408, 7.991, 22.362], [5.908, 7.989, 22.358], [4.123, 4.917, 18.88], [9.409, 6.738, 23.947], [4.159, 5.587, 24.364], [2.64, 6.29, 19.223], [9.41, 2.742, 22.361], [7.678, 1.309, 20.478], [2.41, 6.733, 23.938], [2.409, 7.986, 22.354], [9.41, 1.485, 23.943], [5.91, 0.017, 22.551], [5.91, 1.483, 23.946], [2.41, 2.429, 20.204], [7.735, 9.169, 20.7], [7.66, 0.335, 24.369], [0.659, 9.4, 22.84], [2.409, 1.483, 23.947], [9.446, 7.775, 20.218], [5.466, 6.355, 19.07], [7.658, 8.03, 24.314], [2.242, 7.918, 20.28], [4.158, 8.028, 24.312], [7.661, 2.776, 24.316], [4.158, 4.145, 22.844], [5.91, 5.264, 22.553], [7.659, 4.152, 22.846], [4.183, 1.408, 20.292], [4.109, 6.569, 14.784], [5.743, 3.701, 18.532], [0.661, 8.028, 24.313], [4.16, 9.399, 22.84], [4.14, 3.962, 20.685], [7.736, -0.051, 18.916], [0.661, 5.587, 24.37], [0.602, 1.424, 20.506], [5.904, 2.738, 22.365], [9.206, 4.809, 13.237], [7.728, 10.13, 16.424], [6.154, 1.157, 18.493], [8.105, 6.937, 13.822], [1.859, 7.07, 16.389], [4.09, 10.214, 18.419], [6.234, 8.028, 16.375], [-0.076, 2.342, 16.56], [4.221, 0.567, 16.168], [9.75, 3.848, 18.565], [7.671, 3.849, 20.564], [3.875, 5.322, 16.814], [6.259, 9.009, 18.646], [-0.099, 8.242, 16.636], [9.416, 9.142, 18.692], [7.766, 5.229, 18.254], [2.539, 0.771, 15.153], [5.5, 2.209, 16.611], [1.965, 8.987, 18.619]]}, "run_times": ["melt and quench of 2 cells with the learned potential PET-MAD, 64 runs (162 atoms): 2,483 to 5,645 s each on 4 vCPUs (AMD EPYC, Intel Xeon).", "r²SCAN relaxation, 117 runs (162 atoms): 129 to 1,489 s each on 16 vCPUs (AMD EPYC, Intel Xeon).", "HSE06 single point, 3 runs (162 atoms): 426 to 849 s each on 16 vCPUs (AMD EPYC, Intel Xeon)."]}